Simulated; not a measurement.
{"formula": "Y2FeZn", "space_group": "P4/mmm", "property": "relaxed structure and formation energy", "method": {"name": "r²SCAN", "program": "dft", "known_error": "On magnetic metals in our tests, it missed measured formation enthalpies by 0.08 eV per atom and volumes by 2% on average. Its competing phases and elements may have used any of our builds. Put on one zero, their energies agreed within 0.13 meV per atom in nine of ten, but about one magnetic run in fifty ended in another state."}, "notes": ["A learned potential took the relaxation's first steps, and DFT finished it. No distortion of lower symmetry was looked for, except any that an order of spins or orbitals brings, so the crystal may be unstable against one.", "The hull is built from a list of measured and predicted phases of these elements, in the same method. Most of those were relaxed by a learned potential and then loosely by DFT, which in a few left the potential's cell as it was.", "In our tests the cohesive energies of 22 transition metals missed by 0.4 eV per atom on average, and a compound carries its elements' errors in proportion.", "The states at the Fermi level are averaged over about 0.1 eV.", "The formation energy is relative to hcp Y (ferromagnetic in r²SCAN, unlike the real metal; the moments lower that metal by about 40 meV per Y atom), ferromagnetic bcc Fe and hcp Zn.", "r²SCAN puts the magnetic metals Cr, Fe and Co too low in energy beside many of their compounds, so one that has been made can seem unstable, most of all where that element is among its competing phases. In our tests, the formation energies of CoSb, Co₂P, Zr₂Co, HfCo₂, FeGe, FeSi and Cr₃Si lay about 0.1 to 0.2 eV per atom above measured ones, but those of Pt's alloys with Cr or Fe (CrPt₃, FePt, FePt₃ and Fe₃Pt) lay about as far below.", "r²SCAN can give a metal moments that are too large, or that the real one lacks, and can choose the wrong order."], "caution": "Some of these results are doubtful; see the notes after them.", "structure": {"cell": {"a": 3.491, "c": 7.212}, "sites": [["Y", "2g", 0, 0, 0.2423], ["Fe", "1c", 0.5, 0.5, 0], ["Zn", "1d", 0.5, 0.5, 0.5]], "relaxed_in": "r²SCAN", "before_relaxation": {"source": "a guess, made by putting other elements into a structure that a learned potential had relaxed, and scaling its cell", "space_group": "P4/mmm", "cell": {"a": 3.365, "c": 7.307}, "sites": [["Y", "2g", 0, 0, 0.2187], ["Fe", "1c", 0.5, 0.5, 0], ["Zn", "1d", 0.5, 0.5, 0.5]]}}, "values": {"formation_energy_eV_per_atom": -0.068, "energy_above_hull_meV_per_atom": 139, "cohesive_energy_eV_per_atom": 3.66, "band_gap_eV": 0.0, "states_at_fermi_level_per_eV_per_atom": 0.98, "unenhanced_sommerfeld_coefficient_mJ_per_K2_per_mol_of_atoms": 2.3, "density_g_per_cm3": 5.65, "volume_Å3_per_atom": 21.98, "magnetic_order": "ferromagnetic", "kind_of_order_is_decided_in_this_method": false, "net_moment_μB_per_formula_unit": 1.75, "dimensions_of_bonding": 3, "is_polar": false, "nearest_neighbours_Å": {"Y–Fe": 3.02, "Y–Zn": 3.09}, "neighbours": {"Y": "4 Fe at 3.02 Å, 4 Zn at 3.09 Å and 5 Y at 3.49 Å", "Fe": "8 Y at 3.02 Å and 4 Fe at 3.49 Å", "Zn": "8 Y at 3.09 Å"}, "shortest_distances_of_other_pairs_Å": {"Zn–Zn": 3.49, "Fe–Zn": 3.61}, "lowest_mixture_of_other_formulas": [{"formula": "Y2Zn", "space_group": "Pnma", "share_of_atoms": 0.554, "formation_energy_eV_per_atom": -0.273, "structure_is_from": "OQMD"}, {"formula": "Y6Fe23", "space_group": "Fm-3m", "share_of_atoms": 0.315, "formation_energy_eV_per_atom": -0.017, "structure_is_from": "the Materials Project"}, {"formula": "YZn", "space_group": "Pm-3m", "share_of_atoms": 0.13, "formation_energy_eV_per_atom": -0.385, "structure_is_from": "the Materials Project"}], "energy_above_that_mixture_meV_per_atom": 139}, "notes_on_the_results": {"notes": ["Another structure of this formula, one built by analogy with a form of Y₂RuZn, in space group Fm-3m, lies 24 meV per atom above the crystal.", "The magnetic order is undecided, since the lowest states are too close to rank with confidence."]}, "run_times": {"relaxation_and_ground_state": ["The learned potential PET-OMat, first guess at the structure, which DFT may not use (4 atoms): 12 s on 4 vCPUs (AMD EPYC).", "r²SCAN single point, 8 runs: from 7 s (4 atoms, 486 k-points, light settings) to 24 s (16 atoms, 128 k-points, spin-polarised, light settings) on 4 vCPUs (AMD EPYC), summing to 1.8 min.", "r²SCAN single point, 2 runs (spin-polarised): 27 s (8 atoms, 1,568 k-points) and 47 s (16 atoms, 784 k-points) on 16 vCPUs (AMD EPYC).", "r²SCAN relaxation, 2 runs (4 atoms): 10 s (432 k-points, 5 steps) and 24 s (486 k-points, spin-polarised, 6 steps) on 4 vCPUs (AMD EPYC).", "r²SCAN relaxation, 4 runs (spin-polarised, 4 steps): from 12 s (8 atoms, 256 k-points) to 22 s (16 atoms, 128 k-points) on 16 vCPUs (AMD EPYC), summing to 75 s.", "r²SCAN single point, 2 runs (8 atoms, 256 k-points, spin-polarised, light settings): 38 s each on 4 vCPUs (AMD EPYC).", "r²SCAN single point (16 atoms, 128 k-points, spin-polarised, light settings): 67 s on 16 vCPUs (AMD EPYC).", "r²SCAN relaxation (8 atoms, 224 k-points, spin-polarised, 7 steps): 65 s on 16 vCPUs (AMD EPYC).", "r²SCAN single point with band energies (4 atoms, 3,136 k-points, bands at 242 k-points, spin-polarised): 17 s on 16 vCPUs (AMD EPYC).", "Together these used 95 vCPU-minutes."]}}